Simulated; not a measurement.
{"formula": "SrCaIr4", "space_group": "F-43m", "property": "magnetic moments under pressure", "method": {"name": "r²SCAN, from cells of slightly less and more volume with the shape and atoms relaxed, at 0 K", "program": "dft", "known_error": "In our tests of r²SCAN on three strongly magnetic metals, the net moment's fall with pressure was within 12% of the measured one in two of them, but three times too small in YFe₂, and in 29 crystals whose d ln m/d ln V was 1 or more, another meta-GGA found no magnetic order in half, and typically differed by a factor of two in the rest."}, "notes": ["The values leave out spin–orbit coupling."], "caution": "The crystal's structure or ground state is in some doubt; see the notes after the results.", "structure": {"cell": {"a": 7.618}, "sites": [["Sr", "4a", 0, 0, 0], ["Ca", "4c", 0.25, 0.25, 0.25], ["Ir", "16e", 0.6248, 0.6248, 0.6248]], "relaxed_in": "r²SCAN", "starting_structure": "a calculated one from the Alexandria database"}, "values": {"log_moment_slope_with_log_volume": 3.09, "hydrostatic_bulk_modulus_GPa": 169}, "ground_state": {"method": "r²SCAN", "program": "dft", "energy_above_hull_meV_per_atom": 48, "magnetic_order": "ferromagnetic"}, "notes_on_the_results": {"notes": ["With 2% less and more volume (steps of 0.02 in ln V), and the shape and atoms relaxed, in the same magnetic order, the pressure changes by +3.54 and −3.22 GPa, which is a bulk modulus of 169 GPa.", "The integral of the spin density's size, which is 0.19 μB per atom, changes by −6.41% when squeezed and by +5.94% when stretched, so d ln m/d ln V is 3.09. The net moment changes by −0.054 and +0.049 μB per formula unit.", "The remaining notes are on the crystal's structure and ground state.", "DFT often gives a metal weak moments that the real one lacks, so this one's may not be real.", "Spin–orbit coupling takes the ground state's density of states at the Fermi level from 0.61 to 0.91 per eV per atom. So large a change may come from a sharp peak, and is then unreliable.", "Spin–orbit coupling takes the ground state's largest spin moment from 0.24 to 0.13 μB."]}, "run_times": {"this_property": ["r²SCAN relaxation in a fixed cell, 3 runs (6 atoms, 9×9×9 k-mesh, spin-polarised): from 7 s to 8 s (both of those: 1 step) on 16 vCPUs (Intel Xeon), summing to 22 s."]}}